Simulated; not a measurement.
{"formula": "Cu4GeS4", "space_group": "P2_1/c", "property": "effective masses", "method": {"name": "r²SCAN without spin–orbit coupling or phonons, as the bare bands' conductivity masses, averaged over each edge's carriers at 300 K", "program": "The DFT code and BoltzTraP2 26.3.1"}, "notes": ["A carrier's mass is the harmonic mean over directions.", "The distance to the next band is the least at one k-point, among the states within 0.1 eV of the edge.", "The remaining notes are on the crystal's structure and ground state.", "r²SCAN puts Cu's and Ag's filled d levels too high, so such a compound's gap is typically 0.6 to 1.1 eV too narrow, and can close."], "caution": "Some of these results are doubtful; see the notes after them.", "structure": {"cell": {"a": 9.756, "b": 13.091, "c": 9.962, "beta": 100.54}, "sites": [["Cu", "4e", 0.0667, 0.1591, 0.0687], ["Cu", "4e", 0.1668, 0.1371, 0.4253], ["Cu", "4e", 0.1817, 0.6564, 0.1787], ["Cu", "4e", 0.2347, 0.5889, 0.4955], ["Cu", "4e", 0.3011, 0.1581, 0.8187], ["Cu", "4e", 0.3402, 0.6825, 0.7208], ["Cu", "4e", 0.3867, 0.0469, 0.5295], ["Cu", "4e", 0.417, 0.6859, 0.9877], ["Ge", "4e", 0.0514, 0.5871, 0.8081], ["Ge", "4e", 0.4389, 0.0873, 0.1828], ["S", "4e", 0.0036, 0.0772, 0.2524], ["S", "4e", 0.1061, 0.6743, 0.6258], ["S", "4e", 0.127, 0.1751, 0.6334], ["S", "4e", 0.2339, 0.5844, 0.9891], ["S", "4e", 0.2576, 0.0825, 0.0093], ["S", "4e", 0.3688, 0.6701, 0.3626], ["S", "4e", 0.3813, 0.1746, 0.3652], ["S", "4e", 0.4868, 0.0711, 0.7474]], "relaxed_in": "r²SCAN", "starting_structure": "a calculated one from the Materials Project"}, "values": {"electron_mass_mₑ": 0.19, "electron_masses_by_direction_mₑ": {"at 5° from [10−1]": 0.16, "along b": 0.2, "at 4° from [101]": 0.21}, "electron_density_of_states_mass_mₑ": 0.17, "effective_density_of_conduction_states_at_300_K_per_cm3": 1.8e+18, "conduction_bottom_at": "Γ", "distance_to_the_next_conduction_band_eV": 0.58, "hole_mass_mₑ": 0.99, "hole_masses_by_direction_mₑ": {"along [10−1]": 0.52, "along b": 1.7, "along [101]": 2.0}, "hole_density_of_states_mass_mₑ": 1.2, "effective_density_of_valence_states_at_300_K_per_cm3": 3.2e+19, "valence_top_at": "Γ", "distance_to_the_next_valence_band_eV": 0.02}, "ground_state": {"method": "r²SCAN", "program": "dft", "energy_above_hull_meV_per_atom": 55, "magnetic_order": "none"}, "notes_on_the_results": {"notes": ["The gap of these bands, 0.55 eV, is well under HSE06's with spin–orbit coupling, 1.37, so a light band's mass is probably too light."], "on_the_method": {"known_error": "These bands' gap is far from HSE06's, which our tests don't cover, and a light band's mass can then be off by a factor of two or more."}}, "run_times": {"this_property": ["r²SCAN single point with band energies, 8 runs (72 atoms, 20 k-points): from 90 s (bands at 20 k-points) to 7.7 min (bands at 160 k-points) on 16 vCPUs, summing to 32 min.", "BoltzTraP2, band interpolation and Boltzmann transport (72 atoms, 9 bands, 446 irreducible k-points): 8 s on 4 vCPUs (AMD EPYC).", "Together these used 8.6 vCPU-hours."]}}